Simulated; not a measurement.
{"formula": "Sc3Ni4Si4", "space_group": "Immm", "property": "Raman spectrum", "method": {"name": "harmonic modes at Γ, from force constants by perturbation theory in r²SCAN", "program": "The DFT code, with our own scripts for the modes and their symmetries", "known_error": "In our tests on 8 metals, half of 23 measured Raman lines were met within 2.1%, but three were 13 to 15% off."}, "notes": ["Only a few kinds of bond are examined in naming a mode's motion, so it may also stretch others.", "The lines' areas aren't calculated.", "The k-points can move a metal's low modes far: in our tests a denser mesh raised one by half in one metal, and made a large imaginary one real in another."], "caution": "Some of these results are doubtful; see the notes after them.", "structure": {"cell": {"a": 3.831, "b": 6.436, "c": 12.578}, "sites": [["Sc", "2a", 0, 0, 0], ["Sc", "4j", 0.5, 0, 0.3739], ["Ni", "8l", 0, 0.3036, 0.3229], ["Si", "4h", 0, 0.1895, 0.5], ["Si", "4i", 0, 0, 0.2199]], "relaxed_in": "r²SCAN", "starting_structure": "a calculated one from the Materials Project"}, "values": {"lines_allowed_by_symmetry": 15, "strongest_line_cm-1": null, "strongest_line_percent_of_area": null, "strongest_line_efficiency_1e-9_per_cm_per_sr": null, "total_efficiency_1e-9_per_cm_per_sr": null, "lines": [{"frequency_cm-1": 142, "symmetry": "B3g", "kinetic_energy_and_motion": "Sc 45%, Ni 43%"}, {"frequency_cm-1": 162, "symmetry": "B2g", "kinetic_energy_and_motion": "Ni 88%"}, {"frequency_cm-1": 167, "symmetry": "B1g", "kinetic_energy_and_motion": "Ni 100%"}, {"frequency_cm-1": 178, "symmetry": "B3g", "kinetic_energy_and_motion": "Ni 80%, Sc 15%"}, {"frequency_cm-1": 189, "symmetry": "B3g", "kinetic_energy_and_motion": "Ni 64%, Sc 30%"}, {"frequency_cm-1": 195, "symmetry": "Ag", "kinetic_energy_and_motion": "Ni 98%"}, {"frequency_cm-1": 224, "symmetry": "Ag", "kinetic_energy_and_motion": "Sc 34%, Si 33%, Ni 33%"}, {"frequency_cm-1": 257, "symmetry": "B2g", "kinetic_energy_and_motion": "Sc 90%"}, {"frequency_cm-1": 283, "symmetry": "Ag", "kinetic_energy_and_motion": "Ni 63%, Sc 32%"}, {"frequency_cm-1": 292, "symmetry": "B1g", "kinetic_energy_and_motion": "Si 100%"}, {"frequency_cm-1": 338, "symmetry": "B3g", "kinetic_energy_and_motion": "Si 92%; stretches Ni–Si"}, {"frequency_cm-1": 352, "symmetry": "Ag", "kinetic_energy_and_motion": "Si 70%, Sc 24%"}, {"frequency_cm-1": 363, "symmetry": "B3g", "kinetic_energy_and_motion": "Si 87%; stretches Ni–Si"}, {"frequency_cm-1": 395, "symmetry": "B2g", "kinetic_energy_and_motion": "Si 83%; stretches Ni–Si"}, {"frequency_cm-1": 401, "symmetry": "Ag", "kinetic_energy_and_motion": "Si 89%; stretches Si–Si"}], "optical_modes_by_where_symmetry_allows_them": {"Raman": "5Ag + 2B1g + 3B2g + 5B3g", "infrared": "5B1u + 5B2u + 4B3u", "neither Raman nor infrared": "Au"}}, "ground_state": {"method": "r²SCAN", "program": "dft", "energy_above_hull_meV_per_atom": 0, "magnetic_order": "none"}, "notes_on_the_results": {"notes": ["In r²SCAN the crystal has no gap, so any laser would be in resonance.", "A separate calculation of its harmonic spectrum, by frozen waves, found no imaginary mode at its own wavevectors."]}, "run_times": {"this_property": ["r²SCAN DFPT Γ-point phonons with their ground state (11 atoms, 648 k-points): 16 min on 16 vCPUs (AMD EPYC)."]}}